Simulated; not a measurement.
{"formula": "GdAg2Si2", "space_group": "I4/mmm", "property": "magnetic ground state among collinear orders", "method": {"name": "r²SCAN", "program": "dft", "known_error": "On compounds whose moments are Gd's in our tests, it told rightly whether a magnet has a net moment or is an antiferromagnet in 74 of 88, and gave a net moment to 14 of the 68 antiferromagnets. Its competing phases and elements may have used one too. Put on one zero, their energies agreed within 0.13 meV per atom in nine of ten, but about one magnetic run in fifty ended in another state."}, "notes": ["The moments are spins alone, and a site's is that within a sphere whose radius is about 0.4 of its atom's shortest bond.", "r²SCAN can choose the wrong magnetic order in a metal."], "caution": "Some of these results are doubtful; see the notes after them.", "values": {"magnetic_order": "antiferromagnetic", "kind_of_order_is_decided_in_this_method": true, "net_moment_μB_per_formula_unit": 0.0, "site_moments_μB": {"Gd": [7.1, -7.1]}, "list_of_orders": [{"order": "the ground state's order (spins opposed in half of the Gd–Gd pairs at 4.16 Å and half at 6.12 Å)", "energy_meV_per_magnetic_atom": -5.3}, {"order": "parallel spins", "energy_meV_per_magnetic_atom": 0}, {"order": "spins opposed in none of the Gd–Gd pairs at 4.16 Å and all at 6.12 Å", "energy_meV_per_magnetic_atom": 5.0}, {"order": "spins opposed in all of the Gd–Gd pairs at 4.16 Å and half at 6.12 Å", "energy_meV_per_magnetic_atom": 6.3}]}, "structure": {"cell": {"a": 4.16, "c": 10.731}, "sites": [["Gd", "2a", 0, 0, 0], ["Ag", "4d", 0, 0.5, 0.25], ["Si", "4e", 0, 0, 0.3932]], "relaxed_in": "r²SCAN", "starting_structure": "a calculated one from the Materials Project"}, "measured": ["The measured magnetic order is antiferromagnetic, at 4.5 K, from the magnetisation curve, on a polycrystal (Mallik and Sampathkumaran, arXiv:cond-mat/9812365, 1998).", "A real order can be non-collinear, or repeat over a longer distance than any of the few arrangements that are calculated."], "ground_state": {"method": "r²SCAN", "program": "dft", "energy_above_hull_meV_per_atom": 0}, "notes_on_the_results": {"notes": ["By their coarse meshes of k-points, the list's energies can be several meV off.", "Spins are opposed in half of the Gd–Gd pairs at 4.16 Å and in all at 5.88 Å. The spins form alternating (101) layers, 3.9 Å apart.", "This is the lowest state found from four collinear starts. The list's distances and energies, per Gd, are from rougher runs with fewer k-points, on the structure relaxed from parallel spins. With the full k-points, and relaxed only where that promised a gain, this state lies 6.8 meV per Gd below parallel spins. Relaxing this order promised next to no gain, so its structure is the one to which the parallel start relaxed."]}}